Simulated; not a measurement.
{"formula": "Mo", "space_group": "Im-3m", "property": "relaxed structure and ground state", "method": {"name": "r²SCAN+rVV10", "program": "dft", "in_general": "The crystal is relaxed with density functional theory in a plane-wave PAW code, using r²SCAN+rVV10, with spin. That is r²SCAN, a meta-GGA functional, with the nonlocal rVV10 term for dispersion forces. DFT starts from a learned potential's guess (PET-MAD or PET-OMat) where that lies near the starting structure, and from the starting structure too where the guess goes far. A few collinear magnetic orders are tried wherever a moment survives, and the relaxation keeps the starting symmetry unless such an order lowers it. All this is at 0 K, for perfectly ordered crystals, without zero-point energy, spin–orbit coupling or a Hubbard U."}, "values": {"volume_Å3_per_atom": 15.53, "density_g_per_cm3": 10.26, "formation_energy_eV_per_atom": 0.002, "cohesive_energy_eV_per_atom": 6.0, "band_gap_eV": 0.0, "magnetic_order": "none"}, "structure": {"cell": {"a": 3.144}, "sites": [["Mo", "2a", 0, 0, 0]], "relaxed_in": "r²SCAN+rVV10", "starting_structure": "a measured one from the Crystallography Open Database", "before_relaxation": {"space_group": "Im-3m", "cell": {"a": 3.146}, "sites": [["Mo", "2a", 0, 0, 0]]}}, "measured": ["Measured at an unlisted temperature: a = 3.146 Å (Bernuy-Lopez et al., Chemistry of Materials, 2007; COD 4001313). The relaxed volume is 0.2% smaller."], "notes_on_the_results": {"notes": ["Relaxed Mo: space group Im-3m, 1 atom in the primitive cell, 15.53 Å³ per atom, 10.26 g/cm³", "Neighbours: Mo has 14 Mo (8 at 2.72 and 6 at 3.14 Å).", "Formation energy: 0.002 eV per atom, from bcc Mo (space group Im-3m).", "Magnetism: no moments. No lower state came from starting with parallel spins.", "Band gap (r²SCAN+rVV10): none, so it is a metal. The density of states at the Fermi level, averaged over about 0.1 eV, is 0.55 per eV per atom."]}, "run_times": {"this_calculation": ["r²SCAN+rVV10 single point, 3 runs (1 atom): from 1 s (9×9×9 k-mesh, spin-polarised) to 6 s (15×15×15 k-mesh, spin-polarised, light settings) on 4 vCPUs, summing to 8 s.", "r²SCAN+rVV10 relaxation, 2 runs (1 atom): 5 s (18×18×18 k-mesh, 5 steps) and 15 s (24×24×24 k-mesh, 4 steps) on 4 vCPUs.", "r²SCAN+rVV10 single point with band energies (1 atom, 14×14×14 k-mesh, bands at 413 k-points): 2 s on 4 vCPUs (AMD EPYC).", "Together these used 2.0 vCPU-minutes."]}}